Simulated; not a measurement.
{"material": "3 layers of WSe₂, stacked as AbA BcB AbA, in a vertical field", "series": ["3 layers of WSe₂, stacked as AbA BcB AbA: the vertical field changes"], "method": "Plane-wave PAW DFT in VASP, for free-standing layers, in r²SCAN+rVV10, rev-vdW-DF2 and LDA at 380 eV and 12×12 k-points. Each method's structures were relaxed with no field or carriers, and their atoms are held, so only the electrons respond. A uniform field is applied across the layers, with a dipole correction. The stated field is the one in the vacuum, which is D/ε₀, and is positive upward. HSE06 gives single points on the r²SCAN+rVV10 structures, at 350 eV and 9×9 k-points. Levels are generalised Kohn–Sham ones, on the mesh and the lines of symmetry, or for HSE06 on its mesh and at the main method's edges and valleys. There is no spin or spin–orbit coupling. Each layer's type of structure is assumed, and it may never have been made in that form. The FFT grids are set by hand, so that compared runs share them, and VASP warns wherever one is under its accurate size.", "definitions": "A stacking's letters are its planes' sites from the bottom, with capitals for the anions and a space between layers. The potential's step is the electrostatic potential in the vacuum above less that below, and so is positive where the dipole points up. Here the applied field's own drop is taken out, so the step has the layers' own dipole and the induced one. The screened thickness is the step's slope against the field, which for a uniform slab is its thickness times 1 − 1/ε. A gap is null where it wasn't calculated, or where the vacuum's own levels come near the conduction edge. Each list runs over the stated points.", "known_errors": ["The response to a field wasn't checked against measurements. With no field, r²SCAN+rVV10's steps are 10% off measured ones in bilayers and 20% in thicker stacks, for BN and dichalcogenides. It puts MoS₂'s above those of WS₂, MoSe₂ and WSe₂, where the one study of all four puts it lowest.", "With the atoms held, the lattice's own response is missing.", "Band edges and gaps weren't checked against measurements. These methods' gaps, HSE06's included, are usually under a free layer's quasiparticle gap."], "fields_V_per_nm": [-2, -1, -0.4, 0, 0.4, 1, 2], "stack": {"potential's_step_mV": {"r²SCAN+rVV10": [-3328.0, -1663.5, -665.4, 0.0, 665.4, 1663.5, 3335.4], "rev-vdW-DF2": [-3402.2, -1700.8, -680.4, 0.0, 680.4, 1700.8, 3402.2], "LDA": [-3372.2, -1686.3, -674.6, 0.0, 674.6, 1686.3, 3372.9], "HSE06": [-3300.8, null, null, 0.0, null, null, 3300.9]}, "screened_thickness_A": {"r²SCAN+rVV10": 16.66, "rev-vdW-DF2": 17.01, "LDA": 16.86, "HSE06": 16.5}, "gap_eV": {"r²SCAN+rVV10": [1.185, 1.325, 1.367, 1.374, 1.367, 1.325, 1.19], "rev-vdW-DF2": [1.075, 1.146, 1.168, 1.172, 1.168, 1.146, 1.075], "LDA": [1.031, 1.083, 1.099, 1.102, 1.099, 1.083, 1.031], "HSE06": [1.545, null, null, 1.774, null, null, 1.546]}}, "r²SCAN+rVV10_structure_of_the_stack": {"cell_A": [[2.8606, -1.6516, 0.0], [2.8606, 1.6516, 0.0], [0.0, 0.0, 31.0]], "fractional_positions": {"Se": "0.0000 0.0000 0.2328; 0.0000 0.0000 0.3404; 0.3333 0.3333 0.4462; 0.3333 0.3333 0.5538; 0.0000 0.0000 0.6596; 0.0000 0.0000 0.7672", "W": "0.3333 0.3333 0.2865; 0.6667 0.6667 0.5000; 0.3333 0.3333 0.7135"}}, "run_times": ["r²SCAN+rVV10 relaxation in VASP, 2 runs (3 atoms): 64 to 112 s each on 8 vCPUs (AMD EPYC).", "r²SCAN+rVV10 relaxation in VASP (9 atoms): 222 s on 16 vCPUs (Intel Xeon).", "r²SCAN+rVV10 single point and bands in a field in VASP, 6 runs (9 atoms): 216 to 630 s each on 16 vCPUs (AMD EPYC).", "r²SCAN+rVV10 single point and bands in VASP (9 atoms): 218 s on 16 vCPUs (AMD EPYC).", "rev-vdW-DF2 relaxation in VASP, 2 runs (3 to 9 atoms): 74 to 271 s each on 8 vCPUs (AMD EPYC).", "rev-vdW-DF2 single point and bands in a field in VASP, 6 runs (9 atoms): 98 to 387 s each on 16 vCPUs (AMD EPYC).", "rev-vdW-DF2 single point and bands in VASP (9 atoms): 91 s on 16 vCPUs (AMD EPYC).", "LDA relaxation in VASP, 2 runs (3 to 9 atoms): 29 to 269 s each on 8 vCPUs (AMD EPYC).", "LDA single point and bands in a field in VASP, 6 runs (9 atoms): 69 to 186 s each on 16 vCPUs (AMD EPYC, Intel Xeon).", "LDA single point and bands in VASP (9 atoms): 93 s on 16 vCPUs (AMD EPYC).", "HSE06-D3(BJ) single point in VASP, 3 runs (9 atoms): 1,775 to 3,112 s each on 32 vCPUs (AMD EPYC, Intel Xeon)."]}